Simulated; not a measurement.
{"formula": "Mg4P6N12S", "space_group": "I-43m", "property": "surface energy and band edges", "of": {"face": "(1 1 0)", "terminations": ["Mg2N2S, with 2 P at 1.46 Å beneath it as cut", "2 P, with 3 N at 0.17 Å beneath it as cut"]}, "method": {"name": "r²SCAN on a slab", "program": "dft"}, "notes": ["The cut breaks 4.1 Mg–N (2.07 Å), 4.1 P–N (1.63 Å) and 2.1 Mg–S (2.46 Å) bonds per nm², for the two new faces together.", "The slab's two sides differ, so its energy and stress are their means, and any pair of numbers is in the order of the terminations.", "The slab is bare and stoichiometric. A learned potential (PET-OMat) chose its cut.", "The remaining notes are on the crystal's structure and ground state.", "The gap in r²SCAN is typically 20 to 30% too narrow, by our tests."], "caution": "Some of these results are doubtful; see the notes after them.", "structure": {"cell": {"a": 8.285}, "sites": [["Mg", "8c", 0.1713, 0.1713, 0.1713], ["P", "12d", 0.25, 0.5, 0], ["N", "24g", 0.1428, 0.1428, 0.4173], ["S", "2a", 0, 0, 0]], "relaxed_in": "r²SCAN", "starting_structure": "a measured one from the Crystallography Open Database", "slab": {"atoms": 69, "thickness_A": 17.6, "surface_cell": {"a": 7.18, "b": 7.18, "gamma": 109.5}}}, "values": {"mean_surface_energy_J_per_m2": null, "ionisation_energy_eV": null, "electron_affinity_eV": null}, "ground_state": {"method": "r²SCAN", "program": "dft", "energy_above_hull_meV_per_atom": 0, "magnetic_order": "none"}, "notes_on_the_results": {"notes": ["As cut, the slab has an electric field inside, from a polar cut or from charge that passes between its sides, and it wasn't relaxed. Another termination of this face needn't have one. Such a field tilts a slab's levels, and makes its energy depend on its thickness. So its figures are unreliable, and none is given as a value."], "on_the_method": {"known_error": "None applies, since it gives no value."}}, "run_times": {"this_property": ["The learned potential PET-OMat, first guess at the structure, which DFT may not use (23 atoms): 9 s on 4 vCPUs (AMD EPYC).", "The learned potential PET-OMat, screening and relaxations of candidate slabs, 4 runs: from 1.8 min (at most 128 atoms, 1 face) to 4.8 min (at most 200 atoms, 2 faces) on 16 vCPUs (Intel Xeon), summing to 14 min.", "r²SCAN single point, 19 runs: from 19 s (69 atoms, 9 k-points, cell with vacuum) to 12 min (138 atoms, 40 k-points, cell with vacuum) on 16 vCPUs, summing to 43 min.", "r²SCAN single point, 5 runs: from 12 s (23 atoms, 54 k-points) to 68 s (46 atoms, 30 k-points) on 4 vCPUs (AMD EPYC), summing to 2.7 min.", "r²SCAN relaxation in a fixed cell, 7 runs (cell with vacuum): from 25 s (69 atoms, 4 k-points, 6 steps) to 8.7 min (138 atoms, 24 k-points, 8 steps) on 16 vCPUs (AMD EPYC), summing to 17 min.", "r²SCAN single point with band energies, 3 runs (cell with vacuum): from 83 s (115 atoms, 9 k-points, bands at 16 k-points) to 9.7 min (138 atoms, 40 k-points, bands at 17 k-points) on 16 vCPUs (AMD EPYC), summing to 14 min.", "r²SCAN single point with band energies (23 atoms, 3×3×3 k-mesh, bands at 1 k-point): 9 s on 4 vCPUs (AMD EPYC).", "HSE06 single point with band energies (23 atoms, 3×3×3 k-mesh, bands at 2 k-points): 22 s on 16 vCPUs (AMD EPYC).", "HSE06 single point, 3 runs (cell with vacuum): from 29 min (69 atoms, 4 k-points) to 3.2 h (92 atoms, 6 k-points) on 16 vCPUs (AMD EPYC), summing to 4.5 h.", "Together these used 97 vCPU-hours.", "These runs were for 6 cuts of its faces together."]}}